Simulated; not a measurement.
{"formula": "MgAlTiS4", "space_group": "Imma", "property": "lattice thermal conductivity", "of": {"temperature_K": 300}, "method": {"name": "harmonic phonons by finite displacements in r²SCAN", "program": "Our DFT code for the forces and phonopy 4.13 for the interpolation, with our own scripts for the force constants and sums", "known_error": "In our tests of r²SCAN, 11 of 136 crystals with a measured structure had an imaginary mode, and in 7 crystals whose lowest mode was at 20i to 73i cm⁻¹, VASP's lay within 9 cm⁻¹ of it."}, "notes": ["The electrons are smeared by 0.15 eV, which weakens any anomaly that comes from the Fermi surface.", "The k-points can move a metal's low modes far: in our tests a denser mesh raised one by half in one metal, and made a large imaginary one real in another.", "The spectrum is that of this magnetic state, and weak moments that the real metal lacks could hide an instability.", "Wavevectors q are in the reciprocal axes of the conventional cell.", "The remaining notes are on the crystal's structure and ground state.", "r²SCAN can choose the wrong magnetic order, or give one to a crystal that really has none."], "caution": "Some of these results are doubtful; see the notes after them.", "values": {"conductivity_W_per_m_K": null}, "structure": {"cell": {"a": 7.211, "b": 7.231, "c": 10.476}, "sites": [["Mg", "4e", 0, 0.25, 0.6233], ["Al", "4a", 0, 0, 0], ["Ti", "4c", 0.25, 0.25, 0.25], ["S", "8h", 0, 0.0132, 0.2331], ["S", "8i", 0.226, 0.25, 0.0108]], "relaxed_in": "r²SCAN", "starting_structure": "a calculated one from the Materials Project"}, "ground_state": {"method": "r²SCAN", "program": "our DFT code", "energy_above_hull_meV_per_atom": 63, "magnetic_order": "antiferromagnetic"}, "notes_on_the_results": {"notes": ["No conductivity was calculated, since the Boltzmann equation needs every phonon to be real.", "The imaginary modes weren't calculated again with more k-points, although too few can make one where the bands are steep.", "There are imaginary modes at 2 of the 5 wavevectors that were calculated. The lowest calculated mode is 88i cm⁻¹ at the zone-boundary point q = (0, 0, 1). It has 79% of its kinetic energy on S and 18% on Al. S moves furthest. So in r²SCAN the crystal would distort at 0 K, but that functional can invent such a mode in a magnetic metal. In our test it gave a stable ferromagnet (hcp Co) a mode of about 250i cm⁻¹ in two codes, where PBEsol has a real one at 266 cm⁻¹.", "The remaining notes are on the crystal's structure and ground state.", "Calculated moments can open a gap as narrow as this crystal's in one that is really a metal, as r²SCAN's do in TaSe₂, though a real gap may also be wider."]}, "run_times": {"this_property": ["Our DFT code, r²SCAN single point, 66 runs (spin-polarised): from 22 s (14 atoms, 6×6×6 k-mesh) to 6.3 min (28 atoms, 108 k-points) on 16 vCPUs, summing to 2.1 h.", "phonopy, phonon spectrum and thermal properties from given force constants (14 atoms): 2 s on 4 vCPUs (AMD EPYC).", "phonopy, phonon density of states from given force constants (14 atoms): 2 s on 4 vCPUs (AMD EPYC).", "Together these used 34 vCPU-hours."]}}